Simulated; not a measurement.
{"formula": "Sr2CrNpS6", "space_group": "P2_1/c", "property": "Mössbauer parameters", "of": {"nucleus": "237Np"}, "method": {"name": "r²SCAN", "program": "dft", "known_error": "In our tests its isomer shifts missed 6 measured ones by 6 mm/s on average, of a range of 92."}, "notes": ["The parameters are for atoms at rest. They are calculated with harder PAW data than usual. Velocities are for the γ ray of 59.54 keV. The coupling is eQVzz, for the ground level's tabulated quadrupole moment Q of +3886 mb (Stone, IAEA, INDC(NDS)-0833, 2021).", "The isomer shift is against NpAl₂, from the density at the nucleus by a straight line that is fitted to the measured shifts of 6 sites. So few sites, of which only one is in a metal, make the known error itself unsure. The one of Np(VI) was missed by 16 mm/s when it was left out of the fit. We haven't compared this nucleus's calculated couplings with measured ones.", "Spin–orbit coupling is left out, which can move the gradients at and beside Np. In our tests it moved some heavy elements' by next to nothing, and Bi's in Bi₂Se₃ by over half.", "The gradients are those of the magnetic state, whose order, uneven filling of the orbitals or slight distortion can give a site a gradient or an asymmetry that the structure's symmetry forbids.", "The remaining notes are on the crystal's structure and ground state.", "A partly filled 5f shell has several states in r²SCAN, and a calculation can end in one that is up to 0.1 eV per atom above the lowest, with another gap and another ranking of the magnetic orders.", "The ground state's moments on neptunium are the spins alone, without the orbital moments that spin–orbit coupling brings. The real moments on neptunium, and their order, may be quite different, or they may vanish.", "r²SCAN puts the filled 5f levels of neptunium too high and the empty ones too low, so the real gap may be much wider than r²SCAN's.", "r²SCAN can choose the wrong magnetic order, or give one to a crystal that really has none."], "values": {"sites": {"Np": {"isomer_shift_mm_per_s": -19, "quadrupole_coupling_mm_per_s": null}}}, "structure": {"cell": {"a": 6.726, "b": 7.047, "c": 11.696, "beta": 124.19}, "sites": [["Sr", "4e", 0.2239, 0.0733, 0.7465], ["Cr", "2a", 0, 0, 0], ["Np", "2d", 0.5, 0, 0.5], ["S", "4e", 0.1434, 0.2092, 0.4557], ["S", "4e", 0.2471, 0.6926, 0.4543], ["S", "4e", 0.3291, 0.0126, 0.2401]], "relaxed_in": "r²SCAN", "starting_structure": "a calculated one from the Alexandria database"}, "ground_state": {"method": "r²SCAN", "program": "dft", "energy_above_hull_meV_per_atom": 73, "magnetic_order": "ferromagnetic"}, "notes_on_the_results": {"notes": ["At Np the calculation gives a quadrupole coupling eQVzz of −8.82 mm/s, from Vzz = −4.51 at 40° to its shortest bond (to S) and η = 0.76, with Vzz in 10²¹ V/m².", "No quadrupole coupling is given as a value, since the f shell may be partly filled, and this calculation can't be relied on for which of its orbitals are filled.", "No hyperfine field is given, since at Np it usually comes mostly from the 5f electrons' orbital moment, which needs spin–orbit coupling."]}, "run_times": {"this_property": ["r²SCAN single point with electric field gradients (20 atoms, 100 k-points, spin-polarised, 800 eV cutoff): 66 s on 16 vCPUs (AMD EPYC)."]}}